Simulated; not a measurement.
{"step": "Ir(EtCp)(chd)* → Ir(EtCp)* + chd*", "covered_by": "NH*, 14 in the cell, or 7.7 a nm²", "abbreviations": {"EtCp": "ethylcyclopentadienyl, C7H9", "chd": "1,3-cyclohexadiene, C6H8"}, "face": "Ir(211)", "about": "Part of a network of reactions for the thermal atomic layer deposition of Ir on itself. The slab was cut from the crystal at rev-vdW-DF2's lattice (a = 3.859 Å), and is 8.5 Å thick, with its lowest 50% of atoms held. It has (111) terraces three atoms wide, between (100) steps. In rev-vdW-DF2's tests of this slab with Cl, CO and an adatom, a finer k-mesh than the energies' moved an energy of adsorption by up to 0.008 eV (0.4%), a wider cell (where the site was the same) by 0.009 eV (0.5%), and more held layers by 0.02 eV (1.2%), where the percentages are of those energies' mean size.", "method": "Plane-wave PAW DFT in our DFT code. rev-vdW-DF2 made the structures and vibrations, from starts that learned potentials proposed, and r²SCAN+rVV10, optB88-vdW and RPBE are single points on those structures. optB88-vdW is close kin to rev-vdW-DF2, so their agreement shows little. RPBE has no dispersion, so it binds large fragments too weakly, to the slab and to each other. A star marks what is adsorbed. Energies are electronic, with no zero-point energy unless they say so. PET-MAD ran with D3 dispersion. The slab is Ir120, with its lowest 60 atoms held, in a cell of 1.82 nm² by 27.5 Å, with a dipole correction. Its k-mesh is 2×2 shifted for structures and 2×2 shifted for energies, which are extrapolated from a Gaussian smearing of 0.2 eV. Each energy had a search for lower electronic states. rev-vdW-DF2's also tested for a magnet, and the other methods have spin only where it found one. In a bond or a structure the slab's atoms are marked (s) and the layer's (l), and z is from the slab's highest atom under the layer alone. Atoms count as bonded within 1.22 times the sum of their covalent radii plus 0.1 Å, and hollows of different stacking aren't told apart. Wavenumbers are with the slab held still, so by the reduced mass the stretch of a bond to one of its atoms is too low, by up to about half where that atom is much the lighter. The layer is held still too, so the stretch of a heavy atom's bond to one of its light atoms can be several times too low. The layer's copies are spectators, and whatever the equation names is added to them. Every structure has that same count, which stay whole on the slab but are arranged anew, and its energy is taken against the layer alone, as its own search arranged it, which needn't be the lowest way. What is added can squeeze the spectators into the rest of a small cell, which can cost more than on a wide face at this coverage. Only a metal atom that is added, bare or in a complex, may bond to spectators, and not if one of its ligands is their like. Any other bond to one counts as another species, and so as another step. Whether such a layer would form, or last at a process's temperature, isn't tested here. Each reactant and product is at its lowest found, in a cell of its own with the whole layer. But Ir(EtCp)(chd)* was sought by landing the free molecule, so a lower form may lie behind a barrier. A path may pass through such a form, and the values still count from the given one.", "the_layer_alone_in_rev-vdW-DF2": {"copies_by_their_bonds": {"N to 2 Ir": 7, "N to 3 Ir": 7}}, "search": "The learned potential PET-MAD began 32 scans, tried tops in 64 further arrangements of the spectators, and refined the lowest. DFT tried 1 of its lowest paths, and a lower one may exist. Moves between sites, of the spectators too, are taken to be faster than the step.", "known_errors": ["Against 15 barriers of small molecules on Ru, Rh, Ir and NiAl, derived from measurements (three are those of functionals that match molecular beams, one of them RPBE), the mean absolute error was 0.41 eV (46% of the mean size) in rev-vdW-DF2, 0.50 (55%) in r²SCAN+rVV10, 0.35 (39%) in optB88-vdW and 0.16 (18%) in RPBE. On average rev-vdW-DF2 put the 7 from the gas 0.56 eV (77%) too low, the 5 splittings on the surface 0.29 eV (31%) too low and the 3 recombinations 0.28 eV (22%) too high. In rev-vdW-DF2, 29 differences between them of over 0.2 eV (0.87 on average) were 58% off, and 86% had the right sign. So rev-vdW-DF2 missed our pass mark (0.2 eV and 25%, with differences under 50% off and 85% right in sign). RPBE met it. Trends between faces are barely tested. No measured case had a halogen, a precursor or a large ligand, or was on Mo or a silicide.", "In all 26 whole reactions that were checked against tabulated enthalpies (of metal halides, carbonyls and RuO₄), all four methods put the way from the gaseous precursor to the film too far uphill, by a mean 1.6 to 1.9 eV a molecule (47% to 57% of the mean size). Their spread doesn't show this error, and how it's shared among the steps is unknown.", "That check is of clean faces. Among spectators only two values were checked, water's binding among O on Ru and CO's barrier to burning among O on Rh (with 0.44 of a layer, against the measured 0.5), and the mean absolute error was 0.18 eV (20% of the mean size) in rev-vdW-DF2, 0.33 (37%) in r²SCAN+rVV10, 0.18 (21%) in optB88-vdW and 0.27 (30%) in RPBE. These are too few for a pass.", "A lower arrangement may exist. A fragment that is no step's reactant has seldom had such a start.", "Of 161 random states and tops on covered faces, a search twice as long from another seed found one lower by over 0.1 eV for 29 (18%), by 1.12 eV at most, and only a higher one for 25. It found one for 1 of the 2 that had none.", "In 14 random cases with no spin in the narrower cells, VASP's r²SCAN+rVV10 gave the saddles' heights over their two ends within 0.008 eV of this program's on average (1.0% of their mean size), and 0.04 eV at worst."], "outcome": "The top is a saddle that was converged on DFT's forces, with a negative curvature along its mode. DFT relaxations from its two sides gave the structures before and after it. Those could stop at 0.05 eV/Å, so either may be a shelf and no true minimum.", "top_above_the_reactants_eV": {"covered": {"rev-vdW-DF2": 1.16, "r²SCAN+rVV10": 1.21, "optB88-vdW": 1.06, "RPBE": 1.03, "range": "0.18 eV, 16% of their mean size (0.15 eV without RPBE)"}, "clean": {"rev-vdW-DF2": 0.78, "r²SCAN+rVV10": 0.81, "optB88-vdW": 0.73, "RPBE": 0.61}}, "top_above_the_free_molecule_eV": {"covered": {"rev-vdW-DF2": -0.78, "r²SCAN+rVV10": -1.47, "optB88-vdW": -0.77, "RPBE": 3.07, "range": "4.54 eV, 298% of their mean size (0.70 eV without RPBE)", "signs": "differ, but only by RPBE's"}, "clean": {"rev-vdW-DF2": -4.19, "r²SCAN+rVV10": -4.88, "optB88-vdW": -4.11, "RPBE": -1.3}}, "rise_of_the_top_from_the_clean_face_eV": {"rev-vdW-DF2": 3.41, "r²SCAN+rVV10": 3.41, "optB88-vdW": 3.34, "RPBE": 4.37, "range": "1.03 eV, 28% of their mean size (0.07 eV without RPBE)", "signs": "agree"}, "entrance": "PET-MAD pressed the molecule through the layer onto the slab and lifted it off in several ways, and DFT relaxed only the highest point of the lowest one or two, with the height of its centre held and springs that keep its bonds from stretching far, which can raise it. A point whose layer then moved by over 0.8 Å is passed over, so the easiest way in may be lower. It lay 4.3 Å from the slab, and at -0.18 eV against the free molecule in rev-vdW-DF2. So no clear barrier over the gas was seen, but the potential may hide one further in. The layer moved by up to 0.6 Å in that relaxation, so a point further in may lie higher.", "rates": {"about": "By transition-state theory, at kT/h over the highest in free energy of the top and the two sides, with no tunnelling, diffusion or count of equivalent paths. Where two fragments meet, a constant is per site, and is to be multiplied by both coverages. The adsorbate's atoms vibrate harmonically on a rigid slab, with imaginary modes and those under 50 cm⁻¹ raised to that, which understates the entropy of what is loosely bound. They leave out the layer's own vibrations and the entropy of its arrangements. The products apart have no energy here, so no rise to them is counted.", "°C": [200, 300, 400], "forward": {"rev-vdW-DF2_zero_point_change_to_the_top_eV": -0.07, "rev-vdW-DF2_prefactor_over_the_top_at_300_°C_per_s": "7.1e+12", "log10_rate_constant_per_s": {"rev-vdW-DF2": [1.2, 3.3, 4.7], "r²SCAN+rVV10": [0.7, 2.8, 4.4], "optB88-vdW": [2.3, 4.2, 5.5], "RPBE": [2.6, 4.5, 5.7], "range": [1.9, 1.7, 1.3], "range_without_RPBE": [1.6, 1.4, 1.1]}}, "from_the_gas": {"about": "Of an ideal gas that is trapped at every collision, and then either leaves or takes this step, on 15 sites a nm². It assumes a free way to where the path begins, which may be a ready hole in the layer, so the real chance may be orders of magnitude lower.", "collisions_per_site_and_s_at_10_Pa": [4200.0, 3800.0, 3500.0], "log10_chance_per_collision_if_the_way_in_is_free": {"rev-vdW-DF2": [0.0, -0.5, -1.4], "r²SCAN+rVV10": [0.0, 0.0, 0.0], "optB88-vdW": [0.0, -0.6, -1.4], "RPBE": [-39.8, -34.1, -30.1], "range": [39.8, 34.1, 30.1], "range_without_RPBE": [0.0, 0.6, 1.4]}}}, "in_rev-vdW-DF2": {"apart": {"Ir(EtCp)(chd)*": "Ir to 5 Ir; C to 1 Ir (×6)"}, "along_the_path": {"before": {"eV_against_the_top_on_the_structures_mesh": -0.15, "parting_Ir1–C22_Å": 2.23, "bonded": "Ir to 5 Ir; C to 1 Ir (×5)"}, "top": {"eV_against_the_top_on_the_structures_mesh": 0.0, "parting_Ir1–C22_Å": 3.1, "bonded": "Ir to 5 Ir; C to 1 Ir (×6)"}, "after": {"eV_against_the_top_on_the_structures_mesh": -0.01, "parting_Ir1–C22_Å": 3.33, "bonded": "Ir to 5 Ir; C to 1 Ir (×6)"}}, "at_the_top": {"bonds_to_the_slab_Å": {"Ir1–Ir(s)": [2.55, 2.6, 2.61, 2.81, 2.88], "C9–Ir(s)": [2.22], "C10–Ir(s)": [2.22], "C14–Ir(s)": [2.13], "C16–Ir(s)": [2.15], "C18–Ir(s)": [2.26], "C30–Ir(s)": [2.16]}, "own_bonds_Å": {"C2–C6": 1.53, "C6–C9": 1.51, "C9–C10": 1.44, "Ir1–C12": 2.2, "C10–C12": 1.52, "C12–C14": 1.53, "C9–C16": 1.49, "C14–C16": 1.53, "C18–C20": 1.46, "C20–C22": 1.36, "C22–C24": 1.49, "Ir1–H26": 1.91, "C24–H26": 1.15, "C24–C27": 1.52, "C18–C30": 1.44, "C27–C30": 1.52}, "bader_charge_e": -0.46, "bader_charges_e": {"Ir1": 0.12, "C2": 0.02, "C6": 0.06, "C9": -0.08, "C10": -0.09, "C12": -0.12, "C14": -0.1, "C16": -0.09, "C18": -0.11, "C20": -0.02, "C22": -0.06, "C24": 0.02, "C27": 0.06, "C30": -0.08}, "work_function_eV": {"the_layer_alone": 3.64, "with_it": 3.59}, "wavenumbers_cm-1": "34i 77 82 92 116 125 134 138 147 152 191 211 226 254 273 284 336 339 403 413 433 463 513 530 541 574 625 643 675 717 736 760 832 832 868 871 878 887 897 913 918 938 945 959 975 979 979 1020 1026 1038 1044 1064 1101 1111 1129 1139 1163 1190 1202 1215 1243 1257 1272 1300 1325 1325 1355 1367 1378 1387 1410 1413 1427 1434 1453 1561 2307 2790 2866 2871 2915 2923 2927 2945 2976 2991 2992 3002 3003 3005 3037 3056 3061", "to_the_nearest_spectators_Å": ["H21–H(l) 2.11", "H4–H(l) 2.11", "H28–H(l) 2.17"], "structure_Å": "Ir1 0.00 0.00 0.64; C2 6.58 -1.41 2.89; H3 7.35 -0.93 3.52; H4 6.94 -1.48 1.86; H5 6.46 -2.44 3.26; C6 5.27 -0.63 2.98; H7 5.47 0.46 2.87; H8 4.85 -0.75 4.00; C9 4.17 -0.98 2.00; C10 3.08 -0.07 1.79; H11 3.11 0.91 2.28; C12 1.76 -0.82 1.67; H13 1.35 -0.93 2.71; C14 2.26 -2.18 1.18; H15 1.60 -3.04 1.38; C16 3.70 -2.35 1.67; H17 3.85 -3.13 2.44; C18 -2.73 2.22 2.06; H19 -3.48 3.02 2.07; C20 -1.46 2.53 2.69; H21 -1.15 3.58 2.74; C22 -0.67 1.57 3.23; H23 0.27 1.83 3.71; C24 -1.11 0.15 3.25; H25 -0.68 -0.40 4.10; H26 -0.68 -0.46 2.37; C27 -2.62 -0.04 3.13; H28 -2.83 -1.11 2.94; H29 -3.08 0.21 4.10; C30 -3.24 0.87 2.09; H31 -4.33 0.79 2.06; Ir(s) -0.46 1.60 -1.62; Ir(s) 0.10 -1.04 -1.68; Ir(s) 1.97 0.76 -0.90; Ir(s) -2.57 1.16 0.06; Ir(s) -2.00 -1.52 -0.02; Ir(s) 4.31 -0.15 -0.06; Ir(s) 2.55 -1.98 -0.92; Ir(s) 4.92 -2.80 -0.04; H(l) -0.28 4.42 1.01; H(l) 7.34 0.43 1.05; H(l) -4.23 -1.99 1.54"}}, "notes": ["Ir(EtCp)(chd)* is bound differently on the clean face (Ir to 5 Ir; C to 1 Ir (×5)), so the two faces' values are of unlike states.", "The clean face's top is no saddle.", "In RPBE the reactant lies above the free molecule at this structure, so barriers and rates from that state mean little there."], "doubts": ["Some of these results are doubtful; see the notes after them."], "notes_on_the_results": {"doubts": ["Ir(EtCp)(chd)* has a ring that lies on the surface, and holds its Ir by only one carbon, so it's well on the way to splitting.", "Ir(EtCp)(chd)* on the clean face has a ring that lies on the slab, and holds its Ir by only one carbon, so it's well on the way to splitting."]}, "run_times": ["a search for a fragment's layers with the learned potential PET-MAD (200 atoms): 4,865 s on 16 vCPUs (AMD EPYC).", "anneals by molecular dynamics, and relaxations with a learned potential, and not DFT (148 atoms): 34 s on one shared H100.", "relaxations with a learned potential, and not DFT (148 atoms): 1 s on one shared H100.", "rev-vdW-DF2 relaxation of a slab in our DFT code, 4 runs (148 atoms): 391 to 1,111 s each on 16 vCPUs (AMD EPYC, Intel Xeon).", "rev-vdW-DF2 single point on a slab in our DFT code, with a search for lower electronic states, 4 runs (148 to 179 atoms): 205 to 920 s each on 16 vCPUs (AMD EPYC, Intel Xeon).", "a search for a fragment's poses with the learned potential PET-MAD (151 atoms): 2,101 s on 16 vCPUs (AMD EPYC).", "a search for a step's saddles with the learned potential PET-MAD, 2 runs (151 to 179 atoms): 4,211 to 8,267 s each on 16 vCPUs (AMD EPYC, Intel Xeon).", "a search for a fragment's poses among spectators with the learned potential PET-MAD (179 atoms): 2,259 s on 16 vCPUs (AMD EPYC).", "rev-vdW-DF2 search for a saddle and its ends in our DFT code, with the learned potential PET-MAD choosing the steps (179 atoms): 1,581 s on 16 vCPUs (AMD EPYC).", "r²SCAN+rVV10 single point on a slab in our DFT code, with a search for lower electronic states, 2 runs (148 to 179 atoms): 312 to 613 s each on 16 vCPUs (AMD EPYC, Intel Xeon).", "optB88-vdW single point on a slab in our DFT code, with a search for lower electronic states, 2 runs (148 to 179 atoms): 103 to 144 s each on 16 vCPUs (AMD EPYC).", "RPBE single point on a slab in our DFT code, with a search for lower electronic states, 2 runs (148 to 179 atoms): 74 to 85 s each on 16 vCPUs (AMD EPYC).", "rev-vdW-DF2 force constants of an adsorbate by finite differences in our DFT code, 6 runs (179 atoms): 1,356 to 4,569 s each on 16 vCPUs (AMD EPYC, Intel Xeon)."]}